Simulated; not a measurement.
{"material": "amorphous SiO₂/largely crystalline HfO₂ with an oxide layer of 75% Tb and 25% Sc", "family": "dipole layers between amorphous silica and largely crystalline hafnia", "design": {"dopant": "Sc", "codopant": "Tb", "share": 75}, "added_cations_1e14_per_cm2": {"Sc": 1.81, "Tb": 5.44}, "method": "Learned potentials made this structure. NEP89 quenched the two films, and PET-MAD relaxed them, and then, with every mass set to 25 u, melted the middle of the stack at 5000 K, held it at 3200 K for 4.5 ps, cooled it to 1400 K in 9 ps and then to 100 K, and relaxed it. r²SCAN in our DFT code at 500 eV (PAW, Γ point, dipole correction) then relaxed it for up to 12 steps, towards 0.12 eV/Å. Atoms tagged 0 stayed where the potentials put them, and those tagged 2 moved as one body. The undoped stacks' and crystalline oxides' values were calculated beforehand in our DFT code, with the same PAW files. A threshold shift is the vacuum step of a blank, which is the same stack with a layer of HfO₂, less this stack's. The learned potential is poor for open 4f shells, so it melted Y in place of Tb, and only the DFT relaxation tells the two apart. There Tb is trivalent, with its 4f electrons held in the core, so their levels are left out of the gap.", "check_against_measurements": "This method missed its check: for six elements, differences between mean shifts were 0.32 V off, where 0.25 was allowed and predicting no change gives 0.44. That supports a large change's direction, and not its size. The other quantities are unchecked. Measured with Sc alone, in other stacks: −0.05 V for a whole film of its oxide, with fixed charge taken out (Adachi et al., ECS Transactions 11(4), 157, 2007). No measured shift was compared for Tb.", "limits": "There is no silicon channel, gate metal or fixed charge, and the layer was put at the interface by hand. The potentials have no explicit long-range electrostatics. PET-MAD's energies favour large dipoles more than r²SCAN's do, so it probably exaggerates differences between layers. The slab's free faces can set its gap. The melt's height is fixed by an assumed volume for each oxide, which the added thickness mostly repeats.", "note": "This is one small glass. Its step scatters from glass to glass by 0.6 to 1.2 V, depending on the layer, so only the mean of many is a prediction. A state's shares are as our DFT code divides it among the atoms, and another division would give other shares.", "caution": "Some of these results are doubtful; see the notes after them.", "zero_of_the_shifts": "The blank only adds HfO₂ to HfO₂, which should shift nothing, yet its vacuum step lies 0.26 ± 0.05 V from that of the stack with no layer, for an unknown cause. So the zero of these shifts is unsure by about that much, and those from the blank were mostly more negative than the measured ones. This layer's mean shift is negative from the blank and positive from the stack with no layer, so the calculation doesn't show which way it moves a threshold.", "threshold_shift_of_all_cells_V": {"mean": -0.254, "standard_error": 0.078, "cells": 127, "mean_from_the_stack_with_no_layer": 0.014}, "r2SCAN": {"vacuum_step_hafnia_less_silica_eV": -1.966, "slab_gap_eV": 4.109, "highest_filled_state_shares": {"O": 0.96, "Si": 0.02, "Hf": 0.01, "Tb": 0.0, "Sc": 0.01}, "lowest_empty_state_shares": {"O": 0.39, "Si": 0.0, "Hf": 0.6, "Tb": 0.0, "Sc": 0.0}, "threshold_shift_V": 0.276, "largest_force_left_eV_per_angstrom": 0.105, "dopants": {"Sc": {"effective_coordination_number": 4.11, "oxygen_bond_angstrom": 2.021, "share_of_its_oxygens_on_Si": 0.44, "share_of_its_oxygens_on_Hf": 0.67}, "Tb": {"effective_coordination_number": 5.65, "oxygen_bond_angstrom": 2.287, "share_of_its_oxygens_on_Si": 0.31, "share_of_its_oxygens_on_Hf": 0.72}}, "Si_O_Si_bridges": 41, "oxygens_on_one_Si": 14, "O_O_bonds": 0}, "structure_from_the_learned_potentials": {"cell_angstrom": [10.5, 10.5, 29.0], "elements": "O O O O O O O O O Si O O Si Si O Si Si Si O O O O O O O Si O O O O O Si O O O O O O O O O O Si Si Si O Si O O O Si O O O Si Si O O Si Si Si O Si O Si Si O O Si O Si Si O Hf O O O O O O O Hf Hf O O O Hf Hf O Hf O O O Hf Hf O Hf O O O Hf O O O O O O Hf O O O O Hf O O Hf O Hf Hf O O O O Hf O Hf O O O O O Hf O Hf Hf O Hf Hf O Hf O Hf O O Tb O O Tb Tb O O O Sc O Tb O Sc Tb O O O O O Tb", "tags": "10010001001010111010110111011000110111100011001000000010111011111011000022212112122111212112221111111212121121222111112212211211122222122122212211111111111111111111", "positions_angstrom": [[2.059, 2.069, 10.46], [7.977, 2.748, 6.84], [0.426, 9.484, 7.422], [1.885, 8.049, 11.59], [2.584, 2.646, 5.712], [4.185, 0.449, 6.174], [9.515, 9.741, 5.236], [1.788, 5.877, 9.941], [2.039, 4.202, 7.739], [7.746, 1.691, 8.035], [10.296, 9.439, 12.067], [6.371, 1.012, 7.579], [2.444, 0.865, 9.444], [0.568, 9.525, 5.796], [4.71, 4.174, 16.011], [5.367, 5.212, 9.689], [2.049, 6.424, 11.464], [9.56, 9.828, 8.21], [6.477, 10.287, 10.029], [1.297, 8.131, 5.298], [8.524, 6.076, 10.176], [4.01, 0.548, 9.606], [8.597, 4.931, 5.598], [7.279, 6.433, 12.803], [7.531, 2.137, 9.591], [1.762, 1.843, 12.073], [0.085, 3.268, 6.21], [7.867, 8.37, 11.426], [6.024, 6.525, 10.531], [8.351, 9.051, 7.454], [9.152, 0.88, 8.04], [5.559, 10.349, 6.832], [2.783, 2.706, 12.965], [0.889, 5.74, 12.384], [2.138, 6.81, 7.474], [1.533, 10.087, 9.942], [9.47, 9.384, 9.719], [5.873, 1.748, 11.695], [0.239, 2.216, 12.404], [9.245, 4.48, 8.182], [2.243, 1.184, 7.865], [7.773, 6.522, 7.55], [0.53, 5.493, 13.944], [1.334, 9.553, 11.485], [9.147, 3.828, 6.674], [1.614, 5.299, 5.416], [5.905, 3.345, 12.056], [8.038, 7.598, 5.213], [1.598, 0.23, 5.463], [6.657, 4.666, 8.809], [1.607, 3.85, 6.22], [4.051, 5.562, 8.732], [10.165, 6.702, 6.578], [6.602, 9.758, 5.692], [7.004, 1.112, 10.743], [1.216, 6.734, 6.139], [6.331, 8.162, 14.709], [2.039, 0.219, 12.377], [4.992, 9.759, 9.628], [2.69, 1.112, 6.295], [7.527, 6.77, 11.256], [3.492, 6.117, 12.083], [8.939, 9.567, 11.217], [4.526, 8.747, 10.754], [4.94, 8.226, 15.498], [8.066, 5.465, 8.73], [5.096, 4.124, 10.869], [8.277, 0.521, 11.612], [8.619, 6.443, 6.177], [5.19, 9.317, 8.063], [2.451, 5.576, 8.487], [8.099, 9.102, 5.843], [5.519, 3.952, 21.97], [4.05, 7.452, 23.357], [2.754, 2.205, 23.732], [4.039, 8.958, 19.523], [5.196, 9.202, 23.783], [3.762, 8.243, 14.358], [2.674, 1.954, 15.775], [8.049, 3.954, 21.78], [6.65, 7.609, 18.103], [6.636, 5.702, 22.261], [1.385, 2.205, 22.257], [1.93, 2.211, 20.029], [9.448, 7.198, 17.815], [1.595, 7.244, 17.916], [1.386, 9.204, 22.255], [6.55, 3.614, 15.247], [10.447, 2.202, 23.784], [2.773, 0.292, 19.694], [9.596, 4.097, 18.028], [2.755, 9.207, 23.73], [2.753, 5.708, 23.731], [4.049, 0.452, 23.36], [8.23, 3.982, 19.594], [4.315, 0.689, 18.415], [2.898, 4.166, 19.639], [7.014, 0.313, 18.111], [1.512, 5.766, 20.163], [4.47, 3.466, 18.785], [5.809, 2.152, 18.249], [2.799, 7.454, 21.773], [1.598, 9.194, 20.181], [5.194, 5.701, 23.783], [1.672, 4.209, 18.084], [8.004, 5.705, 23.736], [6.852, 2.138, 20.07], [8.373, 0.446, 19.67], [0.269, 3.955, 21.971], [6.882, 9.229, 20.147], [0.27, 7.454, 21.97], [10.448, 9.204, 23.783], [9.3, 7.454, 23.363], [9.695, 4.625, 14.045], [9.376, 5.757, 19.973], [5.654, 9.302, 18.443], [6.895, 5.671, 19.995], [3.294, 3.477, 14.706], [4.048, 3.951, 23.361], [8.05, 0.454, 21.778], [9.356, 9.231, 19.305], [8.006, 2.206, 23.738], [8.051, 7.453, 21.778], [0.196, 5.705, 18.478], [3.956, 5.957, 19.299], [6.637, 2.204, 22.263], [6.112, 1.881, 16.264], [9.43, 2.149, 19.77], [4.845, 9.577, 16.455], [2.799, 0.454, 21.774], [5.521, 0.454, 21.97], [9.302, 0.452, 23.361], [0.271, 0.454, 21.966], [1.384, 5.705, 22.257], [2.686, 7.458, 19.641], [5.196, 2.203, 23.787], [6.637, 9.203, 22.26], [10.28, 9.16, 17.322], [5.523, 7.453, 21.969], [9.299, 3.953, 23.364], [8.005, 9.206, 23.735], [8.144, 7.411, 19.545], [2.797, 3.954, 21.776], [10.446, 5.704, 23.785], [7.891, 0.518, 15.952], [8.126, 2.291, 14.689], [4.396, 7.051, 16.502], [5.576, 5.553, 17.774], [2.204, 7.244, 15.698], [8.915, 9.04, 15.893], [6.998, 3.781, 17.979], [7.176, 5.398, 15.802], [9.098, 3.0, 13.066], [5.281, 3.553, 13.585], [8.257, 6.964, 14.845], [0.181, 6.87, 14.759], [2.917, 0.185, 16.501], [4.93, 7.598, 12.458], [7.47, 3.695, 12.173], [1.635, 0.369, 18.069], [9.54, 0.646, 17.406], [1.914, 4.997, 14.758], [1.483, 9.269, 16.114], [0.427, 2.306, 18.16]]}, "structure_after_r2SCAN": {"cell_angstrom": [10.5, 10.5, 29.0], "elements": "O O O O O O O O O Si O O Si Si O Si Si Si O O O O O O O Si O O O O O Si O O O O O O O O O O Si Si Si O Si O O O Si O O O Si Si O O Si Si Si O Si O Si Si O O Si O Si Si O Hf O O O O O O O Hf Hf O O O Hf Hf O Hf O O O Hf Hf O Hf O O O Hf O O O O O O Hf O O O O Hf O O Hf O Hf Hf O O O O Hf O Hf O O O O O Hf O Hf Hf O Hf Hf O Hf O Hf O O Tb O O Tb Tb O O O Sc O Tb O Sc Tb O O O O O Tb", "tags": "10010001001010111010110111011000110111100011001000000010111011111011000022212112122111212112221111111212121121222111112212211211122222122122212211111111111111111111", "positions_angstrom": [[1.932, 2.018, 10.394], [7.977, 2.748, 6.84], [0.426, 9.484, 7.422], [1.818, 7.983, 11.603], [2.584, 2.646, 5.712], [4.185, 0.449, 6.174], [9.515, 9.741, 5.236], [1.727, 5.851, 9.9], [2.039, 4.202, 7.739], [7.746, 1.691, 8.035], [10.317, 9.477, 12.063], [6.371, 1.012, 7.579], [2.426, 0.826, 9.424], [0.568, 9.525, 5.796], [4.414, 4.427, 15.752], [5.362, 5.213, 9.636], [1.884, 6.35, 11.436], [9.56, 9.828, 8.21], [6.415, 10.228, 10.107], [1.297, 8.131, 5.298], [8.492, 6.095, 10.174], [4.004, 0.568, 9.618], [8.597, 4.931, 5.598], [7.059, 6.429, 12.735], [7.5, 2.092, 9.597], [1.711, 1.799, 12.01], [0.085, 3.268, 6.21], [7.922, 8.345, 11.487], [5.989, 6.556, 10.437], [8.351, 9.051, 7.454], [9.152, 0.88, 8.04], [5.559, 10.349, 6.832], [2.78, 2.702, 12.786], [0.592, 5.726, 12.211], [2.138, 6.81, 7.474], [1.57, 10.006, 9.915], [9.449, 9.399, 9.724], [5.853, 1.753, 11.715], [0.197, 2.116, 12.416], [9.245, 4.48, 8.182], [2.243, 1.184, 7.865], [7.773, 6.522, 7.55], [0.243, 5.456, 13.772], [1.352, 9.516, 11.464], [9.147, 3.828, 6.674], [1.614, 5.299, 5.416], [5.878, 3.381, 11.965], [8.038, 7.598, 5.213], [1.598, 0.23, 5.463], [6.657, 4.666, 8.809], [1.607, 3.85, 6.22], [4.051, 5.562, 8.732], [10.165, 6.702, 6.578], [6.602, 9.758, 5.692], [6.955, 1.082, 10.748], [1.216, 6.734, 6.139], [6.01, 8.433, 14.424], [2.068, 0.194, 12.34], [4.939, 9.744, 9.615], [2.69, 1.112, 6.295], [7.467, 6.785, 11.226], [3.276, 5.964, 12.136], [8.952, 9.568, 11.233], [4.386, 8.684, 10.647], [4.572, 8.507, 15.137], [8.066, 5.465, 8.73], [5.043, 4.114, 10.777], [8.242, 0.512, 11.632], [8.619, 6.443, 6.177], [5.19, 9.317, 8.063], [2.451, 5.576, 8.487], [8.099, 9.102, 5.843], [4.986, 4.147, 21.419], [3.516, 7.648, 22.806], [2.221, 2.401, 23.181], [3.484, 9.174, 19.037], [4.663, 9.397, 23.232], [3.459, 8.384, 13.964], [2.199, 2.283, 15.543], [7.516, 4.149, 21.229], [6.238, 7.868, 17.587], [6.103, 5.897, 21.71], [0.852, 2.401, 21.706], [1.376, 2.41, 19.444], [8.943, 7.421, 17.226], [1.05, 7.539, 17.404], [0.853, 9.399, 21.704], [6.37, 3.804, 15.128], [9.914, 2.397, 23.233], [2.182, 0.486, 19.153], [9.08, 4.31, 17.454], [2.222, 9.402, 23.179], [2.22, 5.904, 23.18], [3.516, 0.648, 22.809], [7.75, 4.142, 19.045], [3.72, 0.888, 17.903], [2.365, 4.37, 19.096], [6.437, 0.494, 17.633], [0.962, 5.973, 19.612], [4.023, 3.676, 18.439], [5.234, 2.314, 17.749], [2.266, 7.649, 21.222], [1.033, 9.383, 19.642], [4.661, 5.897, 23.232], [1.174, 4.452, 17.522], [7.471, 5.9, 23.186], [6.364, 2.326, 19.534], [7.896, 0.663, 19.084], [-0.264, 4.15, 21.42], [6.354, 9.424, 19.626], [-0.263, 7.65, 21.419], [9.915, 9.399, 23.232], [8.767, 7.649, 22.812], [9.608, 4.378, 13.999], [8.87, 5.953, 19.398], [5.118, 9.46, 17.978], [6.385, 5.838, 19.434], [3.09, 3.685, 14.453], [3.515, 4.147, 22.81], [7.516, 0.649, 21.227], [8.86, 9.388, 18.854], [7.473, 2.401, 23.187], [7.518, 7.648, 21.228], [-0.321, 5.916, 17.892], [3.408, 6.161, 18.801], [6.104, 2.4, 21.712], [5.516, 2.033, 15.781], [8.951, 2.383, 19.22], [4.466, 9.926, 15.951], [2.266, 0.65, 21.223], [4.988, 0.65, 21.42], [8.769, 0.648, 22.81], [-0.262, 0.649, 21.416], [0.852, 5.901, 21.706], [2.156, 7.658, 19.116], [4.663, 2.398, 23.236], [6.104, 9.399, 21.709], [9.923, 9.407, 16.874], [4.99, 7.648, 21.418], [8.766, 4.148, 22.813], [7.472, 9.402, 23.184], [7.686, 7.643, 19.016], [2.264, 4.15, 21.225], [9.914, 5.9, 23.234], [7.239, 0.514, 15.482], [7.822, 2.372, 14.55], [3.988, 7.447, 16.253], [5.146, 5.785, 17.398], [1.835, 7.475, 15.237], [8.654, 9.3, 15.373], [6.55, 3.847, 17.397], [6.797, 5.678, 15.602], [8.972, 2.857, 12.94], [5.201, 3.734, 13.416], [7.963, 7.223, 14.738], [-0.224, 6.836, 14.519], [2.48, 0.435, 15.99], [4.78, 7.48, 12.324], [7.452, 3.717, 11.992], [1.042, 0.485, 17.521], [8.939, 0.784, 17.052], [1.698, 5.158, 14.523], [1.096, 9.497, 15.561], [-0.071, 2.523, 17.509]]}, "notes_on_the_results": {"known_limit": "Where our DFT code holds a lanthanide's 4f shell in the core, it uses pslibrary's PAW files with an added f projector. That projector was set by agreement with VASP, so a repeat in VASP isn't wholly independent. "}, "run_times": ["melt and quench of 2 cells with the learned potential PET-MAD, 64 runs (164 atoms): 1,965 to 4,419 s each on 4 vCPUs (AMD EPYC, Intel Xeon).", "r²SCAN relaxation in our DFT code, 128 runs (164 atoms): 109 to 863 s each on 16 vCPUs (AMD EPYC, Intel Xeon).", "HSE06 single point in our DFT code, 4 runs (164 atoms): 542 to 845 s each on 16 vCPUs (AMD EPYC, Intel Xeon)."]}